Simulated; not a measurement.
{"formula": "WRu3", "space_group": "Pm-3m", "property": "Mössbauer parameters", "of": {"nucleus": "99Ru"}, "method": {"name": "r²SCAN", "program": "dft", "known_error": "In our tests its isomer shifts missed 11 measured ones by 0.06 mm/s on average, of a range of 1.9."}, "notes": ["The parameters are for atoms at rest. Velocities are for the γ ray of 89.4 keV. The coupling is eQVzz, for the excited level's tabulated quadrupole moment Q of +231 mb (Stone, IAEA, INDC(NDS)-0833, 2021).", "The isomer shift is against Ru metal, from the density at the nucleus by a straight line that is fitted to the measured shifts of 11 sites. Four of those are complex ions, which we calculated in salts of our own choice. We haven't compared this nucleus's calculated couplings with measured ones.", "Spin–orbit coupling is left out, which can move the gradients at and beside W. In our tests it moved some heavy elements' by next to nothing, and Bi's in Bi₂Se₃ by over half."], "caution": "The crystal's structure or ground state is in some doubt; see the notes after the results.", "values": {"sites": {"Ru": {"isomer_shift_mm_per_s": 0.04, "quadrupole_coupling_mm_per_s": 0.06, "Vzz_1e21_V_per_m2": 0.74, "asymmetry": 0, "Vzz_axis": "along ⟨100⟩"}}}, "structure": {"cell": {"a": 3.833}, "sites": [["W", "1a", 0, 0, 0], ["Ru", "3c", 0, 0.5, 0.5]], "relaxed_in": "r²SCAN", "starting_structure": "a calculated one from the Alexandria database"}, "ground_state": {"method": "r²SCAN", "program": "dft", "energy_above_hull_meV_per_atom": 38, "magnetic_order": "none"}, "notes_on_the_results": {"notes": ["By Löwdin's projections, Ru's d orbitals hold 7.24 electrons, and dxy + dx²−y² − (dxz + dyz)/2 − dz² is +0.05, with z along the axis of Vzz. These counts move charge from anions to cations, so they compare only between sites with like neighbours, and to about 0.03 electron. A positive imbalance makes Vzz more positive, but uneven p orbitals, which aren't counted, often outweigh it.", "The remaining notes are on the crystal's structure and ground state.", "The crystal lies 38 meV per atom above another structure of this formula, one from the Materials Project in space group P6_3/mmc."]}, "run_times": {"this_property": ["r²SCAN single point with electric field gradients, 2 runs (4 atoms): 12 s (6,750 k-points) and 23 s (19,652 k-points) on 4 vCPUs (AMD EPYC).", "r²SCAN single point (4 atoms, 3,456 k-points): 10 s on 4 vCPUs (AMD EPYC).", "Together these used 3.0 vCPU-minutes."]}}